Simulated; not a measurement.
{"formula": "Ti5Ge3", "space_group": "P6_3/mcm", "property": "dilute substitutional solute", "of": {"solute": "As"}, "method": {"name": "r²SCAN supercell, relaxed in a fixed cell and corrected for its strain", "program": "dft", "known_error": "In pure non-magnetic metals, plain r²SCAN missed 22 measured heats of solution by 0.13 eV on average and up to 0.5, 32 changes of volume by 0.6 Å³ and up to 3.8, with transition metals' the worst, and 18 bindings with a vacancy by 0.07 eV and up to 0.2, and all three heats at saturation were 0.3 to 0.7 eV too high; no compound was checked."}, "notes": ["Those differ slightly, which adds to the error of any difference between the runs, and can by itself fail a check.", "One atom of As took the place of one of Ge or Ti in a supercell of 96 atoms that repeats every 10.4 Å, and the atoms were relaxed in the fixed cell. Each of three unlike sites was calculated.", "An element's sites are numbered in the order in which the structure lists them."], "structure": {"cell": {"a": 7.55, "c": 5.194}, "sites": [["Ti", "4d", "1/3", "2/3", 0], ["Ti", "6g", 0.251, 0, 0.25], ["Ge", "6g", 0.6109, 0, 0.25]], "relaxed_in": "r²SCAN", "starting_structure": "a measured one from the Crystallography Open Database"}, "values": {"replaces": "Ge", "heat_of_solution_from_its_element_eV": -2.6, "chemical_potential_of_the_replaced_atom_for_that_heat_from_its_element_eV": -1.94, "heat_of_solution_at_saturation_eV": 0.01, "change_of_volume_Å3_per_solute_atom": -0.9}, "ground_state": {"method": "r²SCAN", "program": "dft", "energy_above_hull_meV_per_atom": 0, "magnetic_order": "none"}, "notes_on_the_results": {"notes": ["Its heat of solution on Ge is −2.60 eV, counted from black As (space group Cmce, not its usual form), so dissolving it gives off heat. That is for the growth of the host that favours the solute most, with a chemical potential, counted from the element at 0 K, of −1.94 eV for Ge, in equilibrium with solid Ti₂Ge from Alexandria. The heat would be 0.18 eV on Ti2 and 1.67 eV on Ti1, in the growth that favours each. So those differences needn't be site preferences. The As prefers the site of Ge to that of Ti2 by 3.57 eV where the host is grown poorest in Ge, and the site of Ge to that of Ti2 by 1.48 eV where it is poorest in Ti. At saturation the heat on Ge is 0.01 eV, with chemical potentials, counted from the elements at 0 K, of −1.53 eV for As and −0.85 eV for Ge, in equilibrium with solid Ti₅Ge₂As₂ (structure by analogy) and solid Ti₁₂As₇ from our own calculations. That heat depends on how stable solid Ti₅Ge₂As₂ and solid Ti₁₂As₇ really are, for which only a predicted structure was used. With little or no cost even then, it may dissolve far beyond the dilute limit, or form a compound that isn't listed.", "With the As on Ge, relaxing moves the nearest atoms: 9 Ti by 0.01 Å inwards on average; 2 Ge by 0.03 Å outwards. The As ends 0.02 Å off the site, and as nearest neighbours has 9 Ti at 2.57 to 2.78 Å and 2 Ge at 3.13 Å. By the cell's stress and the host's bulk modulus, each atom of As would shrink the crystal by 0.9 Å³, or 6% of a mean atom's volume. This state has no moments, and no run started with one on the solute.", "On Ti2 the As would change the volume by +9.0 Å³, ends 2.02 Å off the site, and has 5 Ti at 2.43 to 2.62 Å. On Ti1 it would change the volume by +3.0 Å³, and has 2 Ti at 2.44 Å and 6 Ge at 2.78 Å.", "No site between the atoms was calculated. Each cell was relaxed again after the As had been pushed 0.3 Å off its place, so that no symmetry could hold it. That lowered the cell's energy by 1.48 eV for the lone As on Ti2, and the results above are for that form. A lower form may still have been missed. Zero-point motion and the entropy of vibrations are left out."]}, "run_times": {"this_property": ["Choice of a supercell: 2 s on 16 vCPUs (AMD EPYC).", "r²SCAN single point (16 atoms, 900 k-points): 51 s on 4 vCPUs (Intel Xeon).", "r²SCAN single point, 7 runs: from 14 s (16 atoms, 900 k-points) to 8.4 min (96 atoms, 150 k-points) on 16 vCPUs (AMD EPYC), summing to 33 min.", "r²SCAN relaxation in a fixed cell, 9 runs (96 atoms, 12 k-points): from 71 s (5 steps) to 6.9 min (spin-polarised, 4 steps) on 16 vCPUs (AMD EPYC), summing to 25 min.", "r²SCAN single point (96 atoms, 150 k-points, spin-polarised): 3.2 h on 32 vCPUs (AMD EPYC).", "r²SCAN relaxation in a fixed cell, 3 runs (96 atoms, 12 k-points): from 80 s (4 steps) to 17 min (spin-polarised, 11 steps) on 16 vCPUs (AMD EPYC), summing to 35 min.", "r²SCAN single point, 2 runs (96 atoms): 2.2 min (12 k-points, spin-polarised) and 8.1 min (150 k-points) on 16 vCPUs (AMD EPYC).", "Together these used 131 vCPU-hours.", "Its runs, timed or not, include those on the perfect crystal, but not any shared ones behind its elements' energies and its competing phases."]}}